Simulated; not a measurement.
{"title": "A matched pair for the selective deposition of HfO₂: Hf(MeCp)₂Me₂, with BuSH as the inhibitor, on Cu(111) and on SiO₂", "precursor": "Hf(MeCp)₂Me₂ [dimethylbis(methylcyclopentadienyl)hafnium]", "inhibitor": "BuSH [butanethiol]", "co-reactant": "H₂O [water]", "series": ["Selective deposition: each precursor, after BuSH [butanethiol], on two surfaces. The first is bare Cu(111), and the second is amorphous SiO₂ with 4.1 OH per nm²", "Selective deposition: Hf(MeCp)₂Me₂ [dimethylbis(methylcyclopentadienyl)hafnium], after each inhibitor, on two surfaces. The first is bare Cu(111), and the second is amorphous SiO₂ with 4.1 OH per nm²"], "method": "Plane-wave PAW DFT, on periodic slabs. Learned potentials quenched any glass and proposed the poses and paths, and r²SCAN+rVV10 refined the lowest, so it gives the structures, bond lengths and charges. The other functionals' energies are single points on those structures, with hybrids only where the slab has a gap. A lower pose or path may exist, and only a few sorts of first reaction were searched. On a layer those were up to three sorts at what is left of the surface, and one attack on the inhibitor.", "known_errors": "Such calculations failed our test of whether they predict a measured selectivity. A kinetic rule, which we fixed beforehand, turned their energies into a call of growth on one surface, on the other, or with no selectivity. It was right for 22 of 50 published cases (44%), where always saying “no selectivity” is right for 25. Of the 25 selective cases it got 6 and had 3 backwards, and it called 9 of the other 25 selective. Where all the functionals agreed it was right for 19 of 38. On 24 further cases it got 11, as does that same guess. This tests the slabs, the energies and that rule together, and says nothing of any one energy's accuracy. The simpler comparisons of rates that are given here weren't tested themselves, and neither they nor the methods' agreement should be read as a forecast of whether or where a film grows. Each surface is one small, ideal patch, which is taken to stay as it is. A rate is that of the most reactive site that was found, however scarce, so a face with few such sites can seem as reactive as one with many. Steps, grain boundaries, dirt, later reactions, the precursor's decomposition in the gas and the growth of nuclei are left out, so a ratio of first steps' rates isn't a film's selectivity. This method's transition states missed our check against measurements: r²SCAN+rVV10 put 18 of 19, mostly of small molecules on silicon and metals, lower against the gas than experiments do, and was off by 0.38 eV on average (76% of their mean size, or 3.7 decades in a rate at 250 °C), and rev-vdW-DF2 by 0.30 eV (59%). A second check judged r²SCAN+rVV10's mean errors by pass marks that we fixed beforehand. Its measurements are mostly of small molecules, and its desorptions mostly of weakly bound ones, near 200 K. The 55 free-energy barriers to desorption from metals were 22% off, mostly too high, which passes, but is no better than guessing one value for all (rev-vdW-DF2 was 30% off, mostly too low, and misses). Without Au and Ag r²SCAN+rVV10's error is 32%, which would miss. The 31 on bare oxides and graphite were 18% off, which passes (rev-vdW-DF2 was 29% off, and misses). The 20 prefactors of desorption were 1.5 decades off, mostly too high, which only just passes, but is no better than guessing one value for all. The 16 free-energy barriers to a first reaction on metals were 26% off, mostly too low, which misses (rev-vdW-DF2 was 26% off, mostly too low, and misses). The 14 free-energy barriers to a layer's decomposition on metals were 51% off, mostly too high, which misses, and is no better than guessing one value for all (rev-vdW-DF2 was 50% off, and misses). The worst was four times too high, in a perfect layer that left its fragments no free site, and 3 more layers gave no value. The 10 chances that a precursor reacts at a collision were 4.2 decades off, too high in 8, which misses, and is no better than guessing one value for all (rev-vdW-DF2 was 4.0 decades off, too high in 8, and misses). About half of those references are our estimates from the dose that saturates a face, whereas the calculation is for its best site. The 12 chances that H₂ or CH₄ reacts at a collision with a metal were 1.6 decades off, too high in 12, which passes (rev-vdW-DF2 was 1.0 decades off, too high in 10, and passes). The 43 full layers' densities were 27% off, which misses. On metals the outcome was right for 42 of 43 molecules that react on heating, and 18 of 27 that leave whole, which misses. Another 5 of its slowest cases hadn't ended. No rate was checked for a precursor of Mo, Ru or Hf, on a native oxide, or for any precursor on a layer. The SiO₂ slab isn't in its lowest form. The values here count from the slab as it was prepared, unless they say otherwise.", "definitions": "Energies are electronic ones, in eV, with no zero-point term. A binding energy, a top and a reaction energy count from the surface and the molecule apart, and are negative where they lie lower. A reaction's top is its highest saddle, or what stands in for one, and its products may lie higher still. Its barrier is that top above the whole molecule's bound state, as it's given. No barrier was searched between that state and the gas or a path's start, so the desorption barrier is taken as the binding's size. A reaction's values are those of the site where its path was followed, and its product may lie lower at another. A table of the fastest reaction's rates takes each method's own fastest at each temperature. But on a layer each reaction's way in from the gas was followed too, and gives the top where it's the harder step. A layer's loss counts from the intact layer, with any co-reactant apart. It's that of one of the better-held molecules, so a weaker one may go sooner, and the last ones later. A method that has no value for it is given r²SCAN+rVV10's in the fates. Those and the uptakes are a freshly dosed layer's, before any co-reactant. A star marks what is bound to the surface, and ·H a molecule or ligand that has taken up a hydrogen.", "rates": {"about": "Rates are by transition-state theory, from each named method's energies on r²SCAN+rVV10's structures, with a value for each temperature. The spread is the range of the methods' logarithms. rev-vdW-DF2 and optB88-vdW are close kin, so their agreement shows little. Gases are ideal, with their translation, rigid rotation, symmetry number and spin. Calculated vibrations are r²SCAN+rVV10's harmonic ones, of the whole molecule and of the surface's light atoms that it engages. A small imaginary one counts as real, and any under 50 cm⁻¹ is raised to that. Estimated vibrations come from a rule of ours, which turns a gas's rigid motions into soft vibrations and is fitted to calculated ones, so their prefactors are only typical ones. On 919 calculated states, most of them outside that fit, it misses the free energy's thermal part by 12% on average (about 13-fold in a rate at 280 °C), and by far more with bulky ligands, so it's shifted to match a like calculated state where there is one. For a bulky precursor that is bonded or reacting on an insulator's layer, that shift instead comes from fits of ours to how tightly its structure is held, made on about 4,000 calculated states. With each face left out in turn, they miss those states' thermal part by 5% on average (about threefold in a rate at 250 °C). They're less sure in the most crowded states, and at a top that is no saddle. On a conductor's layer the same fits are used, and are less sure, since they were made on insulators. They're corrected there by half of their mean miss on the clean face, for that precursor or else for others. Every site is taken to cover 0.2 nm², to match the calculated one, to ignore its neighbours and to trap each molecule that strikes it while it's empty. Desorption follows from that by detailed balance. “At once” marks a constant over kT/h, about 10¹³ s⁻¹, where this theory fails and no spread is given. A reaction's rate is how fast an unreacted site is converted for good, if that were its only reaction. A product can fall back until its by-product leaves, or until a further step uses it up, which is assumed to take a second. Only the time that a site spends unreacted is counted, so a rate can exceed that step's. A layer's group that leaves as a molecule counts as lost only once it's in the gas. An H atom that splits off an arriving molecule on a metal is assumed not to return. The rate includes the wait for a molecule, so it can't exceed the collisions, and methods that all reach that limit may still differ on the barrier. Tunnelling, other conformers and a weakly bound molecule's free gliding are left out, so the spread isn't the whole error. These are single steps on an ideal face, and not rates of growth.", "celsius": [150, 250, 350], "pressures_Pa": {"precursor": 10, "inhibitor": 100, "co-reactant": 100}}, "surfaces": {"Cu(111)": {"is": "bare Cu(111)", "work_function_eV": {"r²SCAN+rVV10": 4.94}}, "SiO₂": {"is": "amorphous SiO₂ with 4.1 OH per nm²", "note": "This is one patch of 1.5 nm² of one glass, whose sites differ from each other and from other patches'. It has strained small rings, and hollows about 5 Å deep.", "slab's_band_edges_from_the_vacuum_eV": {"r²SCAN+rVV10": {"highest_filled": -8.15, "lowest_empty": -1.93}, "HSE06-D3(BJ)": {"highest_filled": -9.09, "lowest_empty": -1.75}}}}, "precursor_on_the_clean_surfaces": {"Cu(111)": {"cell": "1.48 nm², 108 atoms before the gas, 3×3 k-points and 510 eV", "whole_molecule": {"shortest_distances_Å": {"its H to the face's Cu": 2.05}, "bader_charge_of_the_bound_molecule_e": 0.04, "binding_energy_eV": {"r²SCAN+rVV10": -1.14, "rev-vdW-DF2": -0.84, "optB88-vdW": -1.02, "spread": "0.30 eV (26%)"}, "vibrations": "calculated", "desorption": {"log10_prefactor_per_second_at_250_C": 17.0, "log10_rate_constant_per_second": {"r²SCAN+rVV10": [4.0, 6.5, 8.2], "rev-vdW-DF2": [7.6, 9.4, 10.6], "optB88-vdW": [5.4, 7.7, 9.1], "spread": [3.6, 2.9, 2.4]}}}, "fastest_reaction_by_r²SCAN+rVV10_at_250_C": {"equation": "Hf(MeCp)₂Me₂ → C₁₄H₁₉Hf* + H*, by C–H scission", "doubts": ["Some of these results are doubtful; see the notes after them."], "sort": "scission of one of its C–H bonds", "lengths_at_its_top_Å": {"C–H, parting": 1.65}, "bader_charge_of_the_gas's_atoms_at_its_end_e": -0.73, "reaction_energy_eV": {"r²SCAN+rVV10": -0.95, "rev-vdW-DF2": -0.36, "optB88-vdW": -0.43, "spread": "0.59 eV (62%)"}, "vibrations": "calculated", "log10_prefactor_per_second_at_250_C": 12.7, "notes_on_the_results": {"doubts": ["By r²SCAN+rVV10 at 250 °C its H could return within a second, so its rate holds only if that H is carried off.", "Its reaction energy is that of a lower form of the product, to which no way was calculated."]}}, "other_reactions": [{"equation": "Hf(MeCp)₂Me₂ → Hf(MeCp)₂Me* + Me*", "r²SCAN+rVV10": {"reaction_energy_eV": -1.13}, "notes_on_the_results": {"doubts": ["At 250 °C its product mostly falls back."]}}, {"equation": "Hf(MeCp)₂Me₂ → Hf(MeCp)Me₂* + MeCp*", "doubts": ["Some of these results are doubtful; see the notes after them."], "r²SCAN+rVV10": {"reaction_energy_eV": -1.25}, "notes_on_the_results": {"doubts": ["Its saddle is very loose, or another motion's.", "Its reaction energy is that of a lower form of the product, to which no way was calculated."]}}]}}, "inhibitor_on_the_clean_surfaces": {"Cu(111)": {"cell": "0.88 nm², 64 atoms before the gas, 4×4 k-points and 510 eV", "whole_molecule": {"shortest_distances_Å": {"its S to the face's Cu": 2.34}, "bader_charge_of_the_bound_molecule_e": 0.05, "binding_energy_eV": {"r²SCAN+rVV10": -1.14, "rev-vdW-DF2": -0.9, "optB88-vdW": -1.0, "spread": "0.24 eV (21%)"}, "vibrations": "calculated", "desorption": {"log10_prefactor_per_second_at_250_C": 17.3, "log10_rate_constant_per_second": {"r²SCAN+rVV10": [4.6, 7.0, 8.7], "rev-vdW-DF2": [7.4, 9.3, 10.6], "optB88-vdW": [6.3, 8.4, 9.9], "spread": [2.8, 2.3, 1.9]}}}, "fastest_reaction_by_r²SCAN+rVV10_at_250_C": {"equation": "BuSH → SBu* + H*, by S–H scission", "doubts": ["Some of these results are doubtful; see the notes after them."], "sort": "scission of its S–H bond", "lengths_at_its_top_Å": {"S–H, parting": 1.67}, "bader_charge_of_the_gas's_atoms_at_its_end_e": -0.68, "vibrations": "calculated", "log10_prefactor_per_second_at_250_C": 13.1, "notes_on_the_results": {"doubts": ["Its reaction energy is that of a lower form of the product, to which no way was calculated."]}}, "other_reactions": [{"equation": "BuSH → SH* + C₄H₉*", "doubts": ["Some of these results are doubtful; see the notes after them."], "notes_on_the_results": {"doubts": ["At 250 °C its product mostly falls back.", "Its reaction energy is that of a lower form of the product, to which no way was calculated."]}}]}, "SiO₂": {"cell": "1.45 nm², 101 atoms before the gas, 1×1 k-points and 540 eV", "whole_molecule": {"shortest_distances_Å": {"its S to the face's H": 2.17}, "bader_charge_of_the_bound_molecule_e": 0.09, "binding_energy_eV": {"r²SCAN+rVV10": -0.94, "rev-vdW-DF2": -0.9, "optB88-vdW": -1.14, "HSE06-D3(BJ)": -1.03, "ωB97M-V": -0.94, "spread": "0.24 eV (26%)"}, "vibrations": "calculated", "desorption": {"log10_prefactor_per_second_at_250_C": 17.4, "log10_rate_constant_per_second": {"r²SCAN+rVV10": [7.6, 9.5, 10.8], "rev-vdW-DF2": [8.1, 9.9, 11.1], "optB88-vdW": [5.2, 7.5, 9.1], "HSE06-D3(BJ)": [6.5, 8.6, 10.0], "ωB97M-V": [7.6, 9.5, 10.8], "spread": [2.9, 2.4, 2.0]}}}, "fastest_reaction_by_r²SCAN+rVV10_at_250_C": {"equation": "OH* + BuSH → SBu* + H₂O", "sort": "condensation of its S–H with the face's O–H group", "lengths_at_its_top_Å": {"S–H, parting": 1.68, "Si–O, parting": 1.74, "H–O, forming": 1.16, "Si–S, forming": 2.47}, "desorption_barrier_of_the_by_product_eV": {"r²SCAN+rVV10": 0.2, "rev-vdW-DF2": 0.06, "optB88-vdW": 0.13, "HSE06-D3(BJ)": 0.06, "ωB97M-V": 0.17, "spread": "0.14 eV (70%)"}, "vibrations": "calculated", "log10_prefactor_per_second_at_250_C": 11.9}, "other_reactions": [{"equation": "BuSH → SBu* + H*, by S–H scission, opening one of the face's Si–O bonds", "notes_on_the_results": {"doubts": ["At 250 °C its product mostly falls back.", "A path with a saddle 0.12 eV lower was passed over, for its poorer product or its other stages."]}}]}}, "inhibitor_layers": {"Cu(111)": {"form": "a layer of C₄H₉S from BuSH, held by S–Cu bonds (BuSH → C₄H₉S* + ½ H₂)", "molecules_in_the_cell": 9, "molecules_per_nm2": 6.1, "height_Å": 7.9, "bonds_to_the_face": {"S–Cu": {"for_each_molecule": 3.0, "mean_Å": 2.31}}, "share_of_the_face_hidden_from_above": 0.97, "widest_opening_from_above_Å": 0.4, "widest_opening_with_one_missing_Å": 2.2, "energy_of_adding_the_first_eV": {"r²SCAN+rVV10": -1.59, "rev-vdW-DF2": -1.2, "optB88-vdW": -1.23, "spread": "0.39 eV (25%)"}, "loss_by_heat": {"equation": "C₄H₉S* → C₄H₉* + S*", "doubts": ["Some of these results are doubtful; see the notes after them."], "reaction_energy_eV": {"r²SCAN+rVV10": 1.39, "rev-vdW-DF2": 1.29, "optB88-vdW": 1.25, "spread": "0.14 eV (10%)"}, "vibrations": "calculated and estimated", "log10_rate_of_crossing_its_top_per_molecule_per_second": {"r²SCAN+rVV10": [-5.1, -1.6, 0.7], "rev-vdW-DF2": [-3.7, -0.5, 1.7], "optB88-vdW": [-3.4, -0.3, 1.9], "spread": [1.7, 1.3, 1.2]}, "notes_on_the_results": {"doubts": ["By r²SCAN+rVV10 at 250 °C its product mostly falls back, so its rate of crossing is an upper limit on its decomposing by this path.", "In C₄H₉S* → C₄H₉* + S* nothing was followed to the gas. Its products lie where the path ended, which may be far above their lowest places. So the molecule may decompose nearly as fast as it crosses that top."]}}, "loss_by_H₂O": {"equation": "C₄H₉S* + H₂O → BuSH + OH*", "doubts": ["Some of these results are doubtful; see the notes after them."], "reaction_energy_with_the_by_product_in_the_gas_eV": {"r²SCAN+rVV10": 1.75, "rev-vdW-DF2": 1.65, "optB88-vdW": 1.76, "spread": "0.11 eV (6%)"}, "the_same_with_the_product_settled_to_a_lower_form_which_the_rates_do_not_use_eV": {"r²SCAN+rVV10": 1.51, "rev-vdW-DF2": 1.42, "optB88-vdW": 1.52, "spread": "0.10 eV (7%)"}, "vibrations": "calculated", "notes_on_the_results": {"doubts": ["A stretch of its way has no located saddle, and a higher one may lie there.", "This is of H₂O's binding. No bound state of the whole molecule was found."]}}}, "SiO₂": {"form": "a layer of C₄H₉S from BuSH, held by S–Si bonds, in place of some of the face's OH (BuSH + OH* → C₄H₉S* + H₂O)", "molecules_in_the_cell": 5, "molecules_per_nm2": 3.4, "height_Å": 3.5, "bonds_to_the_face": {"S–Si": {"for_each_molecule": 1.0, "mean_Å": 2.11}}, "share_of_the_face_hidden_from_above": 0.94, "widest_opening_from_above_Å": 1.6, "widest_opening_with_one_missing_Å": 2.4, "face's_protons_left_in_the_cell": {"O–H": 1}, "energy_of_adding_the_first_eV": {"r²SCAN+rVV10": 0.24, "rev-vdW-DF2": 0.19, "optB88-vdW": 0.06, "HSE06-D3(BJ)": 0.06, "ωB97M-V": 0.2, "spread": "0.18 eV (75%)"}, "notes_on_the_results": {"doubts": ["By r²SCAN+rVV10 this form wouldn't be taken up in 100 s at 100 Pa and then stay for a second, between 100 and 300 °C, so the layer may not form.", "At 200 °C, with the inhibitor at 100 Pa and what it gives off at 0.1 Pa, this layer's free energy is about 1.7 eV a cell above that of the clean face, by r²SCAN+rVV10 and a lone molecule's thermal terms. So it would fill only with more of the inhibitor, or less of that gas."]}}}, "precursor_on_a_full_layer": {"Cu(111)": {"note": "These take the layer as given, though r²SCAN+rVV10 doesn't show it to stay at 350 °C.", "cell": "1.48 nm², with 234 atoms in the slab and its layer, 2×2 k-points and a cutoff of 510 eV", "not_searched": ["The clean face's reaction Hf(MeCp)₂Me₂ → Hf(MeCp)Me₂* + MeCp* wasn't searched here."], "whole_molecule": {"shortest_distances_Å": {"its Hf to an inhibitor's H": 3.46}, "height_of_its_Hf_above_the_undisturbed_layer's_highest_heavy_atom_Å": 4.3, "bader_charge_of_the_bound_molecule_e": 0.0, "binding_energy_eV": {"r²SCAN+rVV10": -0.46, "rev-vdW-DF2": -0.45, "optB88-vdW": -0.68, "spread": "0.23 eV (50%)"}, "vibrations": "estimated", "desorption": {"log10_rate_constant_per_second": {"r²SCAN+rVV10": ["at once", "at once", "at once"], "rev-vdW-DF2": ["at once", "at once", "at once"], "optB88-vdW": [11.6, 12.9, "at once"]}}}}, "SiO₂": "It wasn't calculated, since this layer isn't shown to stay at any of these temperatures, by any of the methods."}, "precursor_on_a_layer_with_one_molecule_missing": {"Cu(111)": {"note": "These take the layer as given, though r²SCAN+rVV10 doesn't show it to stay at 350 °C.", "cell": "1.48 nm², with 220 atoms in the slab and its layer, 2×2 k-points and a cutoff of 510 eV", "not_searched": ["The clean face's reaction Hf(MeCp)₂Me₂ → Hf(MeCp)Me₂* + MeCp* wasn't searched here."], "whole_molecule": {"shortest_distances_Å": {"its H to an inhibitor's H": 2.23}, "height_of_its_Hf_above_the_undisturbed_layer's_highest_heavy_atom_Å": 2.3, "bader_charge_of_the_bound_molecule_e": 0.01, "binding_energy_eV": {"r²SCAN+rVV10": -0.67, "rev-vdW-DF2": -0.55, "optB88-vdW": -0.92, "spread": "0.37 eV (55%)"}, "vibrations": "estimated", "desorption": {"log10_rate_constant_per_second": {"r²SCAN+rVV10": [11.8, "at once", "at once"], "rev-vdW-DF2": ["at once", "at once", "at once"], "optB88-vdW": [8.8, 10.6, 11.9]}}}, "fastest_reaction_by_r²SCAN+rVV10_at_250_C": {"equation": "Hf(MeCp)₂Me₂ → C₁₄H₁₉Hf* + H*, by C–H scission", "doubts": ["Some of these results are doubtful; see the notes after them."], "sort": "scission of one of its C–H bonds", "lengths_at_its_top_Å": {"C–H, parting": 1.99}, "reaction_energy_eV": {"r²SCAN+rVV10": 0.92, "rev-vdW-DF2": 1.15, "optB88-vdW": 0.85, "spread": "0.30 eV (33%)"}, "vibrations": "estimated", "log10_prefactor_per_second_at_250_C": 11.6, "notes_on_the_results": {"doubts": ["Its saddle wasn't followed down to the reactants and the products.", "Its product has a HfC₁₄H₁₉ with no bond to the face or the layer. Whether that would stay wasn't calculated."]}}}, "SiO₂": "It wasn't calculated, since this layer isn't shown to stay at any of these temperatures, by any of the methods."}, "comparison": {"about": "These are calculated steps on ideal slabs, and no forecast of whether or where a film grows, even where the methods agree. A rule that we built on such steps called 22 of 50 published cases of selective deposition rightly (44%), where always saying “no selectivity” gets 25. What follows comes from the same states as the rates above. The precursor's uptake is how often an empty site gains it for at least a second. Where the bound molecule stays that long, every collision is assumed to count, less any that a calculated saddle before that state turns back. Otherwise it's the collisions times the chance of its likeliest reaction that leaves its central atom there. It has a range where a product can fall back or carry that atom off, or where the whole molecule, if it ignored its neighbours, would fill most sites but leaves within a second, as the further step that uses that state up takes a second or no time. Where r²SCAN+rVV10 has a by-product leave within that second, its calculated exit is the further step, and gives no range. By our own criterion the inhibitor stays where a lone molecule takes the layer's form within 100 s at 100 Pa, and then can't return to the gas within a second. A form that loses an H to a metal, or an acidic one to a bare metallic nitride's N or a metal's adsorbed O (whose hop to the metal is assumed), stays instead unless it's over 0.2 eV uphill in free energy, with that H adsorbed or gone as H₂ at 0.1 Pa, and always where we lack the H's energy. The layer is then taken to be complete, unless heat removes one of its molecules, or takes one over the top of a scission on a metal (other than a β hydrogen's), within a second, which may only thin it, and the precursor then has no rate. Nor has it where a form that wouldn't last crosses such a top, or loses one of two fragments other than H, sooner than it returns to the gas. Otherwise, where no form stays the surface is taken to be clean, though a few molecules may still break there, and where only another form does, whose layer wasn't calculated, the precursor has no rate. A layer is full by our own cut-off on what a further molecule gains, and a missing molecule's site is as it was before the inhibitor came. Further bonds, cross-links and reactions of a molecule's leftover ligands are left out, and only a few sorts of loss were searched. A form that has given off a by-product is assumed not to return, though on a hydroxylated oxide it might, by taking a neighbouring OH's proton.", "the_inhibitor's_fate": {"Cu(111)": {"r²SCAN+rVV10": ["stays", "stays", "may decompose"], "rev-vdW-DF2": ["stays", "stays", "may decompose"], "optB88-vdW": ["stays", "stays", "thins or decomposes"]}, "SiO₂": {"r²SCAN+rVV10": ["reacts too slowly to stay", "reacts too slowly to stay", "reacts too slowly to stay"], "rev-vdW-DF2": ["reacts too slowly to stay", "reacts too slowly to stay", "reacts too slowly to stay"], "optB88-vdW": ["reacts too slowly to stay", "reacts too slowly to stay", "reacts too slowly to stay"], "HSE06-D3(BJ)": ["reacts too slowly to stay", "reacts too slowly to stay", "reacts too slowly to stay"], "ωB97M-V": ["reacts too slowly to stay", "reacts too slowly to stay", "reacts too slowly to stay"]}}, "log10_of_the_precursor's_uptake_on_Cu(111)_over_that_on_SiO₂": {"without the inhibitor": {"r²SCAN+rVV10": ["-3.9 to 0.7", "-2.9 to -0.4", "-2.1 to -0.4"], "rev-vdW-DF2": ["-8.3 to -5.1", "-6.4 to -4.2", "-5.0 to -3.5"], "optB88-vdW": ["-9.1 to -5.6", "-8.1 to -5.7", "-7.1 to -5.3"], "spread": [6.3, 5.3, 5.0]}}, "at_250_C": {"the inhibitor": "By r²SCAN+rVV10, on Cu(111) the inhibitor stays, and on SiO₂ it reacts too slowly to stay. On Cu(111) heat breaks up a better-held molecule of the layer in very roughly 10^2 s (C₄H₉S* → C₄H₉* + S*, +1.4 eV), though its fragments lie so high, where its path ended, that they would nearly always rejoin. What that leaves can differ from the calculated gap.", "without the inhibitor": "By r²SCAN+rVV10, on Cu(111) the precursor is taken up by reacting (Hf(MeCp)₂Me₂ → C₁₄H₁₉Hf* + H*, by C–H scission), at about 10^0 s⁻¹, or at about 10^2 s⁻¹ if the product of another path (Hf(MeCp)₂Me₂ → Hf(MeCp)₂Me* + Me*), which can fall back, is used up at once. On Cu(111) that holds only if the H that it loses doesn't return. On SiO₂ the precursor is taken up by reacting (O–H* + Hf(MeCp)₂Me₂ → O–Hf(MeCp)₂Me* + CH₄), at about 10^2 s⁻¹. Its calculated uptake is left undecided between the two by r²SCAN+rVV10, but at least tenfold faster on SiO₂ by rev-vdW-DF2 and optB88-vdW."}}, "run_times": {"about": "Measured hours of all the calculations that this pair draws on, most of which other records share. A card is a GPU.", "programs": ["dft", "dft", "PET-MAD-S 1.6.0", "dft-python", "simple-dftd3 1.7"], "r²SCAN+rVV10": {"core_hours": 3665.91, "card_hours": 0.21}, "rev-vdW-DF2": {"core_hours": 323.09}, "optB88-vdW": {"core_hours": 326.63}, "HSE06-D3(BJ)": {"core_hours": 1.49, "card_hours": 0.14}, "ωB97M-V": {"core_hours": 6.22, "card_hours": 0.26}, "searches, and other runs": {"core_hours": 1265.26, "card_hours": 0.3}}}